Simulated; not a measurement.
{"formula": "Nb5Zn", "space_group": "Cmmm", "property": "electric field gradients and quadrupole couplings", "method": {"name": "r²SCAN", "program": "dft", "known_error": "In our tests on 74 crystals, 83 quadrupole couplings of various elements lay typically 10% from the measured ones, and within 25% four times in five, though small ones can be far off."}, "notes": ["The gradients are for atoms at rest. Vzz is the tensor's principal value of largest size. A coupling is the size of eQVzz/h, for the isotope's tabulated quadrupole moment Q (Stone, IAEA, INDC(NDS)-0833, 2021). A site's number counts its element's sites in the structure's order."], "caution": "Some of these results are doubtful; see the notes after them.", "values": {"sites": {"Nb1": {"Vzz_1e21_V_per_m2": 3.13, "asymmetry": 0.8, "Vzz_axis": "along a", "isotope": "93Nb", "quadrupole_coupling_size_MHz": 24.3, "highest_NQR_line_MHz": 3.82}, "Nb2": {"Vzz_1e21_V_per_m2": 0.98, "asymmetry": 0.33, "Vzz_axis": "along b", "isotope": "93Nb", "quadrupole_coupling_size_MHz": 7.62, "highest_NQR_line_MHz": 1.26}, "Nb3": {"Vzz_1e21_V_per_m2": -3.26, "asymmetry": 0.17, "Vzz_axis": "along c", "isotope": "93Nb", "quadrupole_coupling_size_MHz": 25.3, "highest_NQR_line_MHz": 4.2}, "Zn": {"Vzz_1e21_V_per_m2": -0.84, "asymmetry": 0.56, "isotope": "67Zn", "quadrupole_coupling_size_MHz": 2.48, "highest_NQR_line_MHz": 0.705}}}, "structure": {"cell": {"a": 4.497, "b": 13.507, "c": 3.428}, "sites": [["Nb", "2a", 0, 0, 0], ["Nb", "4i", 0, 0.3322, 0], ["Nb", "4j", 0, 0.1606, 0.5], ["Zn", "2c", 0.5, 0, 0.5]], "relaxed_in": "r²SCAN", "starting_structure": "a calculated one from the Alexandria database"}, "ground_state": {"method": "r²SCAN", "program": "dft", "energy_above_hull_meV_per_atom": 52, "magnetic_order": "none"}, "notes_on_the_results": {"notes": ["At Nb2, a coarser mesh of k-points changes the gradient by 8%.", "By Löwdin's projections, Nb1's d orbitals hold 4.51 electrons, and dxy + dx²−y² − (dxz + dyz)/2 − dz² is +0.20, with z along the axis of Vzz; Nb2's d orbitals hold 4.40 electrons, and dxy + dx²−y² − (dxz + dyz)/2 − dz² is +0.09, with z along the axis of Vzz; Nb3's d orbitals hold 4.46 electrons, and dxy + dx²−y² − (dxz + dyz)/2 − dz² is −0.01, with z along the axis of Vzz. These counts move charge from anions to cations, so they compare only between sites with like neighbours, and to about 0.03 electron. A positive imbalance makes Vzz more positive, but uneven p orbitals, which aren't counted, often outweigh it.", "At Zn, a coarser mesh of k-points may change the gradient by up to a quarter, or by 0.04 × 10²¹ V/m² where it is small.", "Where the asymmetry is near 1, Vzz's sign and axis say little.", "The remaining notes are on the crystal's structure and ground state.", "Another structure of this formula, one from Alexandria in space group P4/mmm, lies 20 meV per atom below the crystal."]}, "run_times": {"this_property": ["r²SCAN single point with electric field gradients (6 atoms, 3,900 k-points): 27 s on 16 vCPUs (Intel Xeon).", "r²SCAN single point with electric field gradients (6 atoms, 1,800 k-points): 29 s on 4 vCPUs (Intel Xeon).", "r²SCAN single point (6 atoms, 864 k-points): 23 s on 4 vCPUs (Intel Xeon).", "Together these used 11 vCPU-minutes."]}}